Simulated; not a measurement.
{"formula": "YbFe4Cm3O12", "space_group": "Pm", "property": "orbital make-up of the electronic states", "method": {"name": "r²SCAN+U (U = 2.5 eV on Fe), with Löwdin's projections of the states", "program": "our DFT code", "known_error": "In our tests on eleven compounds of Cr to Ni, VASP's U, which acts on other orbitals than our DFT code's, gave the d states 1 to 9 points more of the valence edge, in one made the lowest empty state another band's, and moved the d states' centre up by up to 0.4 eV and the anion's p down by up to 0.6 in the five where those were compared, while another choice of orbitals often changes a share by 10 to 60% of itself."}, "notes": ["Our DFT code projects the states on free atoms' orbitals, made orthogonal by Löwdin's method, and our own script averages over energy, so counts and shares are approximate.", "A shell's centre is the mean energy of the middle 80% of its filled states, over all its element's atoms, and its marks are the means around their 10% and 90% points. Its count includes its share of the bonds, so a formally empty shell has one too.", "What a shell has below the lowest energy that is counted, as in the 2s bands of N, O and F, is left out, so its count can be short.", "Energies are from the valence-band top, and states are counted down to −12 eV. A shell may have gaps between its marks, so its centre is a mean and needn't be a level. Weight in a distant band can pull a mark far out, and the centre too.", "The U lowers the filled states of the shell that it acts on and raises the empty ones, so these figures depend on its size.", "In reality the 5f states of Cm are much changed by spin–orbit coupling and by correlation, which are left out, so their figures are only a rough guide.", "The shares of the highest filled and the lowest empty state are means over any states that are degenerate with them. Those within 0.3 eV can differ, since a flatter band nearby can outweigh that state.", "The rest of the states lies in shells that aren't named, such as most elements' outer s, or in no orbital, as between the atoms. Most metals' empty p shells aren't projected on, so their neighbours' counts and shares take in part of that weight.", "The d shells of Yb and Cm are wide enough to take in part of the neighbours' states, so their weight in the filled states can be too high.", "These states are calculated without spin–orbit coupling, which would split Yb 4f, and could mix or swap the make-up of the band edges.", "The remaining notes are on the crystal's structure and ground state.", "Nearly all the compounds of Cm from which the hull is built are copies of like elements' compounds, so a missing competing phase is likelier than usual.", "r²SCAN binds trivalent Yb too weakly, by about 0.6 eV for each Yb atom beyond its usual error, and divalent YbCl₂ by 0.4, in our tests against measurement. It also puts Yb's filled 4f levels too high, which narrows the gap of a compound of divalent Yb or closes it.", "The ground state's two gaps alone don't show whether spin–orbit coupling has inverted the bands.", "Beside the open 4f shell of trivalent Ce, Eu or Yb, the gap in r²SCAN+U usually opens at the 4f levels, and was 4 to 8 times too narrow in our tests on five oxides.", "With spin–orbit coupling a gap in r²SCAN+U is usually too narrow, unless the bands are inverted, so it needn't be nearer the real one than the gap without.", "r²SCAN+U can choose the wrong magnetic order, or give one to a crystal that really has none."], "caution": "The crystal's structure or ground state is in some doubt; see the notes after the results.", "values": {"filled_shells": {"Yb 5d": {"electrons_per_atom": 1.1, "centre_eV": -3.37, "lower_mark_eV": -5.7, "upper_mark_eV": -1.3}, "Yb 4f": {"electrons_per_atom": 13.1, "centre_eV": -1.77, "lower_mark_eV": -2.8, "upper_mark_eV": -0.8}, "Fe 3d": {"electrons_per_atom": 5.7, "centre_eV": -5.62, "lower_mark_eV": -6.7, "upper_mark_eV": -1.7}, "Cm 6d": {"electrons_per_atom": 1.2, "centre_eV": -3.3, "lower_mark_eV": -5.6, "upper_mark_eV": -1.2}, "Cm 5f": {"electrons_per_atom": 7.1, "centre_eV": -0.82, "lower_mark_eV": -2.2, "upper_mark_eV": -0.2}, "O 2p": {"electrons_per_atom": 5.0, "centre_eV": -2.7, "lower_mark_eV": -5.3, "upper_mark_eV": -0.7}}, "shares_within_0.3_eV_of_the_valence_band_top_percent": {"Cm 5f": 47, "O 2p": 42, "Fe 3d": 5, "Yb 4f": 2, "Cm 6d": 2, "the rest": 2}, "shares_within_0.3_eV_of_the_conduction_band_bottom_percent": {"Yb 4f": 88, "O 2p": 8, "Cm 5f": 2, "Fe 3d": 1, "the rest": 1}, "shares_of_the_highest_filled_state_percent": {"O 2p": 46, "Cm 5f": 42, "Fe 3d": 6, "Yb 4f": 2, "Cm 6d": 2, "the rest": 2}, "shares_of_the_lowest_empty_state_percent": {"Yb 4f": 91, "O 2p": 6, "Cm 5f": 1, "the rest": 1}, "other_spins_edge_below_the_valence_band_top_eV": 0.05, "other_spins_edge_above_the_conduction_band_bottom_eV": 2.18, "top_and_bottom_have_opposite_spins": false}, "structure": {"cell": {"a": 5.372, "b": 7.717, "c": 5.621, "beta": 90.27}, "sites": [["Yb", "1a", 0.0035, 0, -0.0023], ["Fe", "2c", 0.0189, 0.2474, 0.4327], ["Fe", "2c", 0.5181, 0.2465, 0.9322], ["Cm", "1a", 0.5333, 0, 0.492], ["Cm", "1b", 0.0334, 0.5, 0.8744], ["Cm", "1b", 0.5018, 0.5, 0.3707], ["O", "1a", 0.114, 0, 0.3886], ["O", "1a", 0.4004, 0, 0.9004], ["O", "1b", 0.6122, 0.5, 0.9572], ["O", "1b", 0.9225, 0.5, 0.4618], ["O", "2c", 0.2181, 0.2986, 0.1332], ["O", "2c", 0.3222, 0.2985, 0.6304], ["O", "2c", 0.721, 0.1963, 0.227], ["O", "2c", 0.8254, 0.191, 0.7383]], "relaxed_in": "r²SCAN+U (U = 2.5 eV on Fe)", "starting_structure": "a guess, made by putting other elements into another crystal's structure, with its cell estimated from like compounds, by learned potentials and a fit to DFT's volumes"}, "ground_state": {"method": "r²SCAN+U", "program": "our DFT code", "energy_above_hull_meV_per_atom": 9, "magnetic_order": "ferrimagnetic"}, "notes_on_the_results": {"notes": ["The remaining notes are on the crystal's structure and ground state.", "The electrons with a U may settle in several states, and this is the lowest that a search found in this cell."]}, "run_times": {"this_property": ["Our DFT code, r²SCAN+U single point with density of states (20 atoms, 120 k-points, 770-point k-mesh for the density of states, spin-polarised): 9.6 min on 16 vCPUs (AMD EPYC)."]}}